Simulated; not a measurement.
{"formula": "Ac2H2TeS", "space_group": "P-3m1", "property": "effective masses", "method": {"name": "r²SCAN without spin–orbit coupling or phonons, as the bare bands' conductivity masses, averaged over each edge's carriers at 300 K", "program": "The DFT code and BoltzTraP2 26.3.1", "known_error": "In our tests against HSE06 with spin–orbit coupling, r²SCAN's mean masses were 8% off for the electrons of 12 semiconductors and 13% off for the holes of nine, which were mostly too light."}, "notes": ["A carrier's mass is the harmonic mean over directions.", "The distance to the next band is the least at one k-point, among the states within 0.1 eV of the edge.", "Spin–orbit coupling on its heavy atoms can change the masses markedly.", "Spin–orbit coupling splits a degenerate valence top, and can make the holes' density-of-states mass lighter.", "The remaining notes are on the crystal's structure and ground state.", "The gap in r²SCAN is typically 20 to 30% too narrow, by our tests.", "With spin–orbit coupling a gap in r²SCAN is usually too narrow, so it needn't be nearer the real one than the gap without."], "values": {"electron_mass_mₑ": 0.37, "electron_masses_by_direction_mₑ": {"in the ab plane": 0.33, "along c": 0.5}, "electron_density_of_states_mass_mₑ": 0.36, "effective_density_of_conduction_states_at_300_K_per_cm3": 5.5e+18, "conduction_bottom_at": "Γ", "distance_to_the_next_conduction_band_eV": 0.55, "hole_mass_mₑ": 2.2, "hole_masses_by_direction_mₑ": {"in the ab plane": 1.5, "along c": 18}, "hole_density_of_states_mass_mₑ": 4.0, "effective_density_of_valence_states_at_300_K_per_cm3": 2e+20, "valence_top_at": "Γ", "distance_to_the_next_valence_band_eV": 0.0}, "structure": {"cell": {"a": 4.331, "c": 8.443}, "sites": [["Ac", "2d", "1/3", "2/3", 0.2737], ["H", "2d", "1/3", "2/3", 0.726], ["Te", "1a", 0, 0, 0], ["S", "1b", 0, 0, 0.5]], "relaxed_in": "r²SCAN", "starting_structure": "a calculated one from the Alexandria database"}, "ground_state": {"method": "r²SCAN", "program": "dft", "energy_above_hull_meV_per_atom": 7, "magnetic_order": "none"}, "notes_on_the_results": {"notes": ["Two bands meet at the valence top, to within 5 meV."]}, "run_times": {"this_property": ["r²SCAN single point with band energies, 5 runs (6 atoms, 81 k-points): from 6 s (bands at 54 k-points) to 23 s (bands at 214 k-points) on 4 vCPUs (Intel Xeon), summing to 60 s.", "r²SCAN single point with band energies, 2 runs (6 atoms, 81 k-points, bands at 320 k-points): 10 s each on 16 vCPUs (Intel Xeon).", "BoltzTraP2, band interpolation and Boltzmann transport (6 atoms, 4 bands, 443 irreducible k-points): 26 s on 4 vCPUs (AMD EPYC).", "Together these used 11 vCPU-minutes."]}}